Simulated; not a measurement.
{"formula": "KCr(SO4)2", "space_group": "P-3", "property": "band gap", "method": {"name": "HSE06, without phonons or spin–orbit coupling", "program": "dft", "known_error": "In our tests on 44 magnetic insulators of 3d metals, HSE06 missed the measured gap, mostly an edge of absorption, by 0.7 eV on average, and was usually too wide."}, "notes": ["The least direct gap is taken within one spin.", "HSE06's band edges were sought on its k-mesh, at points where the ground state's bands lie at or near their edges, and where its own levels pointed to a narrower gap. So a place that symmetry doesn't fix is usually taken from those bands, and is only rough.", "Excitations within a partly filled d shell can absorb light far below this gap.", "Coordinates of k are in the reciprocal axes of the conventional cell.", "The remaining notes are on the crystal's structure and ground state.", "r²SCAN+U can choose the wrong magnetic order, or give one to a crystal that really has none."], "caution": "The crystal's structure or ground state is in some doubt; see the notes after the results.", "structure": {"cell": {"a": 4.769, "c": 8.029}, "sites": [["K", "1a", 0, 0, 0], ["Cr", "1b", 0, 0, 0.5], ["S", "2d", "1/3", "2/3", 0.2898], ["O", "2d", "1/3", "2/3", 0.1093], ["O", "6g", 0.0594, 0.3561, 0.352]], "relaxed_in": "r²SCAN+U (U = 1 eV on Cr)", "starting_structure": "a calculated one from the Open Quantum Materials Database"}, "values": {"band_gap_eV": 5.03, "gap_type": "indirect", "valence_top_at": "near k = (0.67, −0.33, 0.47)", "conduction_bottom_at": "near k = (0.22, 0.02, 0.33)", "least_direct_gap_eV": 5.06, "least_direct_gap_at": "L", "sizes_of_the_largest_moments_within_atomic_spheres_μB": {"Cr": 2.47}}, "ground_state": {"method": "r²SCAN+U", "program": "dft", "energy_above_hull_meV_per_atom": 0, "band_gap_eV": 3.46, "magnetic_order": "ferromagnetic", "kind_of_order_is_decided_in_this_method": false}, "notes_on_the_results": {"notes": ["Both edges belong to the majority spin.", "The remaining notes are on the crystal's structure and ground state.", "The magnetic order is undecided, since the lowest states are too close to rank with confidence."]}, "run_times": {"this_property": ["HSE06 single point with band energies (12 atoms, 36 k-points, bands at 4 k-points, spin-polarised): 32 s on 16 vCPUs (AMD EPYC)."]}}